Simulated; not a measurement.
{"formula": "SrMg4Cu", "space_group": "Pmma", "property": "optical response and colour of a metal", "method": {"name": "r²SCAN", "program": "dft", "known_error": "In our tests on 21 metals, its reflectance near 633 nm missed the measured one by 4 percentage points in the median, but by 19 to 28 in copper, TiN and AuAl₂, and in an earlier test by 38 in VN."}, "notes": ["The spectrum is that of independent particles, without local fields or spin–orbit coupling. The free electrons' damping isn't calculated, but taken as 0.1 eV. The transitions between bands are smeared by 0.1 eV, and their lifetimes, which would smooth peaks and dips, are left out.", "A reflectance is a flat surface's at normal incidence, and the colour is that of its mirror reflection in daylight. They and ε are means over polarisations. The film is free-standing and has that mean ε, and the sunlight is AM1.5G. The sphere is far smaller than the wavelength, and a value for a range is a mean over photon energy.", "The lowest plasmon is taken as the first energy at which ε₁ rises through zero with an ε₂ under 2, or under 5 if that zero is sharp. The strongest peak of energy loss can lie far higher. Over 8 eV ε₁ often grazes zero, so the plasmon can be many eV wide, and another zero could have counted. Its energy hasn't been tested against measurement."], "values": {"unscreened_plasma_energy_of_free_electrons_eV": 4.62, "least_unscreened_plasma_energy_over_polarisations_eV": 3.26, "polarisation_of_plasmon_and_onset": "along b", "lowest_plasmon_eV": 10.22, "interband_onset_eV": null, "reflectance_percent": {"450 nm": 76, "550 nm": 77, "633 nm": 73, "650 nm": 73}, "permittivity_at_633_nm": {"ε1": -17, "ε2": 18}, "interband_ε2": {"0.5 eV": 86, "0.75 eV": 46, "1 eV": 30, "1.25 eV": 24, "1.5 eV": 25, "2 eV": 17, "3 eV": 4.6, "5 eV": 2.0}, "plasmonic_quality_−ε1/ε2_at_633_nm": 0.92, "colour_CIELAB": {"L*": 90, "a*": -2, "b*": 0, "C*": 2}, "sunlight_absorbed_by_an_opaque_piece_percent": 24, "daylight_through_a_10_nm_film_percent": 27, "width_of_hyperbolic_range_eV": 0.0, "absorption_of_a_small_sphere_in_water_um2_per_um3": {"400 to 700 nm": 17, "700 to 1350 nm": 4.1}, "mean_interband_ε2_from_800_to_2500_nm": 38}, "structure": {"cell": {"a": 8.762, "b": 4.32, "c": 7.823}, "sites": [["Sr", "2e", 0.25, 0, 0.4058], ["Mg", "2a", 0, 0, 0], ["Mg", "2f", 0.25, 0.5, 0.0422], ["Mg", "4j", 0.0677, 0.5, 0.7113], ["Cu", "2e", 0.25, 0, 0.8124]], "relaxed_in": "r²SCAN", "starting_structure": "a calculated one from the Alexandria database"}, "ground_state": {"method": "r²SCAN", "program": "dft", "energy_above_hull_meV_per_atom": 24, "magnetic_order": "none"}, "notes_on_the_results": {"notes": ["The free electrons' plasma energy is 4.62 eV (4.9 along a, 5.4 along b and 3.3 along c). The plasmon is given for light polarised along b, where the crystal conducts best. With the transitions between bands, the lowest plasmon lies at 10.22 eV, where that polarisation's ε₁ rises through zero and ε₂, with the free electrons' part, is 0.33.", "For light polarised along b, the ε₂ of the transitions between bands is already over 1 at 0.3 eV, the lowest energy that is looked at, so no onset is given. A clear window, in which it stays under 1 just above the plasmon, is looked for only where the plasmon lies under 5 eV.", "At 633 nm, depending on the polarisation, it reflects 72% along a, 76% along b and 71% along c, a contrast of 5 points.", "The absorption of a small sphere of it in water has no strong, clear peak between 0.5 and 5 eV, but rises to 233 μm² per μm³ by 5 eV. The sphere's plasmon needs ε₁ near −3.5 and a small ε₂."]}, "run_times": {"this_property": ["r²SCAN single point with independent-particle optics (12 atoms, 216 k-points, 108-point k-mesh for the optics, 165 bands, k·p interpolation between the k-points): 2.6 min on 4 vCPUs (AMD EPYC)."]}}